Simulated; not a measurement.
{"formula": "Bi3SnO7", "space_group": "C222_1", "property": "magnetic ground state among collinear orders", "method": {"name": "r²SCAN", "program": "dft", "known_error": "On insulators without a U in our tests, it told rightly whether a magnet has a net moment or is an antiferromagnet in 124 of 135, missed measured ordered moments by 0.4 μB on average, and gave an order to 9 of 22 that really have none."}, "notes": ["The moments are spins alone, and a site's is that within a sphere whose radius is about 0.4 of its atom's shortest bond.", "A label such as Bi2 counts that element's sites, in the structure's order.", "The values with spin–orbit coupling rest on a further run, with no atom moved and the spins started along c. All the others leave it out.", "The ground state's band edges weren't searched for again with spin–orbit coupling, so its gap with that may be too wide. The ground state's two gaps alone don't show whether spin–orbit coupling has inverted the bands."], "caution": "Some of these results are doubtful; see the notes after them.", "structure": {"cell": {"a": 7.804, "b": 10.763, "c": 7.667}, "sites": [["Bi", "4a", 0.0431, 0, 0], ["Bi", "8c", 0.2349, 0.2626, 0.7618], ["Sn", "4a", 0.5036, 0, 0], ["O", "4b", 0, 0.1378, 0.25], ["O", "4b", 0, 0.5693, 0.25], ["O", "4b", 0, 0.8549, 0.25], ["O", "8c", 0.1803, 0.3633, 0.0435], ["O", "8c", 0.2105, 0.3835, 0.4583]], "relaxed_in": "r²SCAN", "starting_structure": "a calculated one from the Alexandria database"}, "values": {"magnetic_order": "antiferromagnetic", "kind_of_order_is_decided_in_this_method": true, "net_moment_μB_per_formula_unit": 0.0, "site_moments_μB": {"Bi2": [0.05, -0.05], "O1": [0.22, -0.22], "O2": [0.06, -0.06], "O3": [0.16, -0.16], "O4": [0.09, -0.09], "O5": [0.05, -0.05]}, "with_spin_orbit": {"sizes_of_spin_moments_μB": {"O": {"from": 0.05, "to": 0.23}}}, "without_it_on_the_same_k_points": {"sizes_of_spin_moments_μB": {"O": {"from": 0.05, "to": 0.22}}}, "list_of_orders": [{"order": "the ground state's order (spins opposed in all of the O1–O3 pairs at 3.05 Å, none at 3.83 Å and none of the O1–O1 pairs at 5.98 Å)", "energy_meV_per_magnetic_atom": -4.9}, {"order": "spins opposed in all of the O1–O3 pairs at 3.05 Å, half at 3.83 Å and half of the O1–O1 pairs at 5.98 Å", "energy_meV_per_magnetic_atom": -0.9}, {"order": "parallel spins", "energy_meV_per_magnetic_atom": 0}]}, "ground_state": {"method": "r²SCAN", "program": "dft", "energy_above_hull_meV_per_atom": 67}, "notes_on_the_results": {"notes": ["By their coarse meshes of k-points, the list's energies can be several meV off.", "Spins are opposed in all of the O1–O3 pairs at 3.05 Å and in none at 3.83 Å. The spins form alternating (120) layers, 2.2 Å apart.", "This is the lowest state found from 20 collinear starts. The list's distances and energies, per magnetic atom, are from rougher runs with fewer k-points, on the structure relaxed from parallel spins. With the full k-points, and relaxed only where that promised a gain, this state lies 5.0 meV per magnetic atom below parallel spins. The list leaves out further states, from +1.5 up. The atoms that count as magnetic here are 2/7 of the O.", "In r²SCAN, a gap as narrow as this crystal's is often half the real one, or less.", "By the formula's charges, its Bi has a partly filled s shell, so in the real crystal those ions may split into two valences, and have no moments. In our tests the lowest forms of BaBiO₃, SrBiO₃ and BiO₂ had two Bi sites and no moments."]}}